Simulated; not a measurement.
{"formula": "Y3Pd3Al", "space_group": "Cmcm", "property": "plasma frequency and Fermi velocity", "method": {"name": "r²SCAN", "program": "The DFT code and BoltzTraP2 26.3.1", "known_error": "In our tests on 28 metals, its plasma frequencies missed the measured ones by 13% in the median and were mostly too high, most of all in the magnets Fe and FeSn, at 1.7 and 2.6 times the measured."}, "notes": ["BoltzTraP2 interpolated the bands from 947 irreducible k-points. The sums over the Fermi surface are at 300 K, without spin–orbit coupling. The plasma frequency is Drude's, unscreened. All electrons are taken to have one mean free path λ, which isn't calculated. Correlations that make electrons heavier are left out."], "values": {"plasma_frequency_eV": 3.12, "rms_fermi_velocity_1e5_m_per_s": 4.06, "resistivity_times_mean_free_path_1e-16_ohm_m2": 22.4, "lowest_plasma_frequency_eV": 1.93, "highest_plasma_frequency_eV": 4.44, "resistivity_times_mean_free_path_along_best_axis_1e-16_ohm_m2": 11.8, "resistivity_times_mean_free_path_along_worst_axis_1e-16_ohm_m2": 51.4}, "structure": {"cell": {"a": 4.043, "b": 10.341, "c": 14.457}, "sites": [["Y", "4c", 0, 0.0112, 0.25], ["Y", "8f", 0, 0.289, 0.1043], ["Pd", "4c", 0, 0.7292, 0.25], ["Pd", "8f", 0, 0.4255, 0.5901], ["Al", "4a", 0, 0, 0]], "relaxed_in": "r²SCAN", "starting_structure": "a calculated one from the Alexandria database"}, "ground_state": {"method": "r²SCAN", "program": "dft", "energy_above_hull_meV_per_atom": 42, "magnetic_order": "none"}, "notes_on_the_results": {"notes": ["The plasma frequency is 4.44 eV along a, 2.40 along c and 1.93 along b, with a root mean square of 3.12. On their own k-mesh, these sums have 0.49 states per eV and atom at the Fermi level.", "The resistivity times λ is 11.8 × 10⁻¹⁶ Ω m² along a, 34.3 along c and 51.4 along b, with a harmonic mean of 22.4."]}, "run_times": {"this_property": ["r²SCAN single point with band energies, 8 runs (14 atoms, 160 k-points): from 6 s (bands at 60 k-points) to 65 s (bands at 320 k-points) on 16 vCPUs, summing to 4.0 min.", "BoltzTraP2, band interpolation and Boltzmann transport, 4 runs (14 atoms, 11 bands): from 5 s (60 irreducible k-points) to 7 s (947 irreducible k-points) on 4 vCPUs (Intel Xeon), summing to 24 s.", "Together these used 66 vCPU-minutes."]}}